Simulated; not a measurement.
{"molecule": "BCl2(StBu)", "what": "The cross section and rate for the ionisation of (tert-butanethiolato)dichloroborane by electrons, with its polarisability, in the gas", "formula": "C4H9BCl2S", "ligands": {"StBu": "tert-butanethiolato"}, "about": "Each species is calculated as one molecule in vacuum, in its lowest form found. Molecules are chosen to fill series, and some have never been made.", "series": ["The ions of MCl2(StBu), in the gas", "The ions of BCl2X, in the gas"], "method": {"structure": "The lowest form found of the neutral, a singlet, from starts that the learned potential OrbMol-v2 proposed. It was relaxed in ωB97X-D3(BJ), in PySCF.", "cross_section": "The binary-encounter-Bethe (BEB) model of Kim and Rudd (Phys. Rev. A 50, 3954), a formula with no fitted constant, on the binding and kinetic energies of Hartree–Fock orbitals from PySCF 2.15.1. Those are in def2-TZVP. The level with the largest share (96%) of the orbital that ωB97X-D3(BJ)'s ion lacks is moved to ωB97M-V's vertical ionisation energy, as is any that lies above that, and the others keep Hartree–Fock's energies, which are often too deep. The rates depend strongly on those levels, so they're rougher than the peak. It's the total over all the ions that a collision gives, but leaves out excitation followed by autoionisation. Orbitals of like energies are listed together. Atoms beyond Ne have that basis uncontracted, and SBKJC core potentials, after Huo and Kim (Chem. Phys. Lett. 319, 576). Ionisation from those cores is left out.", "on_G₀W₀'s_levels": "The same sum, on ωB97X-D3(BJ)'s orbitals in that basis, with their binding energies from PySCF's G₀W₀ (density-fitted, by analytic continuation), and with no level moved. Each estimates a band of the photoelectron spectrum, without spin–orbit coupling, though beyond about 20 eV a real band often breaks up into satellites. Levels that DFT puts deeper than 40 eV only keep DFT's energies, and are marked so. A level's make-up is Löwdin's, in the free atoms' orbitals.", "dipole_and_polarisability": "ωB97M-V without its VV10 term, in PySCF, with all electrons in x2c-TZVPPall and diffuse functions. The polarisability is the electronic part alone, from the dipole in small static fields."}, "checks_against_measurements": ["On 13 measured peak cross sections of main-group molecules (etchants, CO2 and halides of Si, Ga, Ge and Sn), BEB on Hartree–Fock's levels is off by a mean of 1.54 Å² (20.6%), and it misses the limits that were set beforehand (20% in values, 50% in their differences, and 85% of those with the right sign). Its mean signed error is -9.8%, and its largest is 3.71 Å². Its differences between related molecules are 38% off, and 10 of the 11 that are clearly not zero have the right sign. On those 13, BEB on G₀W₀'s levels is off by 22.7%, and misses the limits too. On 7 more (alcohols, oxides of nitrogen and C2H2), which are too few to judge, the two are off by 12.5% and 20.6%, or 16.1% and 19.5% with a rough value for SiMe4.", "The rates, and the cross sections away from the peak, aren't checked.", "On 240 measured photoelectron bands up to 20 eV, of 50 small closed-shell molecules with no metal (matched in order), G₀W₀ is off by a mean of 0.24 eV (1.6%) and at most 1.0 eV, which passes the limit of 3% that was set beforehand. On 58 measured first bands of closed shells, many with heavy atoms, G₀W₀ is off by a mean of 0.15 eV (1.3%) and at most 0.5 eV, which passes the limit of 3% that was set beforehand. Radicals' aren't checked.", "On 16 measured polarisabilities (of hydrides, halides, three metallocenes and OsO4), ωB97M-V is off by a mean of 0.31 Å³ (3.6%), which passes the limit of 6% that was set beforehand, as do its trends. It had no case like this one, so this counts as unchecked."], "vertical_ionisation_energy_eV": {"ωB97M-V": 9.59, "PBE0-D3(BJ)": 9.43, "r²SCAN-D4": 9.36, "B2GP-PLYP-D3(BJ)": 9.56, "CCSD(T)": 9.69}, "Hartree–Fock_orbitals_[binding_eV,kinetic_eV,electrons]": [[10.3, 21.8, 2, "moved to the ionisation energy"], [11.6, 26.1, 2], [12.3, 27.4, 4], [12.7, 24.0, 2], [13.5, 32.3, 4], [14.1, 23.3, 2], [14.5, 26.5, 4], [15.4, 25.2, 6], [17.0, 24.9, 6], [18.4, 26.6, 2], [20.7, 33.0, 2], [25.8, 34.7, 4], [26.3, 19.1, 2], [29.9, 15.6, 2], [30.6, 28.9, 2], [31.3, 17.8, 2], [210.2, 296.9, 2], [306.0, 435.9, 8]], "BEB_cross_section_Å²": {"10 eV": 0.0735, "12 eV": 0.485, "15 eV": 2.28, "20 eV": 7.08, "30 eV": 14.1, "50 eV": 19.9, "70 eV": 21.1, "100 eV": 20.4, "200 eV": 16.0, "500 eV": 9.23, "1000 eV": 5.56}, "its_peak": {"eV": 72, "Å²": 21.1}, "BEB_rate_coefficient_for_Maxwellian_electrons_m³_per_s": {"kT = 2 eV": {"value": 3.8e-16, "with_the_methods'_highest_and_lowest_ionisation_energies": [3.6e-16, 4.1e-16]}, "kT = 3 eV": {"value": 3.4e-15, "with_the_methods'_highest_and_lowest_ionisation_energies": [3.4e-15, 3.6e-15]}, "kT = 5 eV": {"value": 2.5e-14, "with_the_methods'_highest_and_lowest_ionisation_energies": [2.5e-14, 2.5e-14]}, "kT = 10 eV": {"value": 1.4e-13, "with_the_methods'_highest_and_lowest_ionisation_energies": [1.4e-13, 1.4e-13]}}, "on_G₀W₀'s_levels": {"G₀W₀_levels_[binding_eV,kinetic_eV,electrons,make-up]": [[9.8, 22.6, 2, "73% S 3p"], [11.0, 27.1, 2, "38% S 3p, 37% Cl 3p"], [11.5, 27.5, 4, "57% Cl 3p"], [11.9, 24.4, 2, "97% Cl 3p"], [12.6, 32.7, 4, "64% C 2p, 24% H 1s"], [13.3, 26.4, 2, "35% C 2p, 28% Cl 3p"], [13.5, 26.6, 2, "33% Cl 3p, 28% C 2p"], [13.6, 25.6, 2, "35% C 2p, 30% Cl 3p"], [14.3, 25.0, 4, "46% C 2p, 27% H 1s"], [14.6, 25.6, 2, "59% Cl 3p"], [15.8, 25.4, 6, "52% C 2p"], [16.9, 27.6, 2, "32% Cl 3p, 26% C 2p"], [18.6, 33.4, 2, "26% C 2p, 24% C 2s"], [22.4, 19.9, 2, "44% S 3s"], [22.8, 35.6, 4, "47% C 2s, 32% H 1s"], [25.2, 15.7, 2, "78% Cl 3s, 21% B 2p"], [26.1, 29.1, 2, "47% C 2s"], [26.4, 17.7, 2, "57% Cl 3s"], [189.4, 296.4, 2, "100% B 1s", "DFT's"], [280.1, 435.5, 8, "99% C 1s", "DFT's"]], "BEB_cross_section_Å²": {"10 eV": 0.0295, "12 eV": 0.59, "15 eV": 3.12, "20 eV": 8.75, "30 eV": 16.6, "50 eV": 22.7, "70 eV": 23.8, "100 eV": 22.8, "200 eV": 17.6, "500 eV": 10.1, "1000 eV": 6.06}, "its_peak": {"eV": 70, "Å²": 23.8}, "BEB_rate_coefficient_for_Maxwellian_electrons_m³_per_s": {"kT = 2 eV": 4.7e-16, "kT = 3 eV": 4.3e-15, "kT = 5 eV": 3e-14, "kT = 10 eV": 1.6e-13}, "agreement": "Its first level, at 9.82 eV, is 2% above ωB97M-V's vertical ionisation energy. Its peak is 13% above that on Hartree–Fock's levels, and its rate at kT = 3 eV is 25% above theirs."}, "in_ωB97M-V": {"dipole_moment_D": 2.77, "mean_polarisability_Å³": 17.0}, "atoms_in_ωB97X-D3(BJ)_Å": "B 0.000 0.000 0.000; Cl -1.143 1.145 -0.676; Cl -0.643 -1.261 1.042; C 1.999 2.682 -0.735; C 2.306 1.317 -1.353; C 1.692 1.166 -2.746; C 3.825 1.112 -1.431; S 1.756 -0.048 -0.241; H 2.442 2.766 0.269; H 2.430 3.474 -1.369; H 0.919 2.861 -0.655; H 1.916 0.175 -3.169; H 2.118 1.931 -3.416; H 0.602 1.299 -2.729; H 4.265 1.885 -2.081; H 4.074 0.125 -1.852; H 4.290 1.191 -0.436", "run_times": ["ωB97X-D3(BJ) relaxations of a neutral species, with its vibrations, and its single points in four functionals and with spin–orbit coupling, and its ions at that structure, its Hartree–Fock orbitals and its dipole in small fields, in PySCF (17 atoms): 750 s on 8 vCPUs (AMD EPYC).", "ωB97X-D3(BJ) single points of a neutral and its cation, with the neutral's Hartree–Fock orbitals and G0W0 levels, in PySCF (17 atoms): 160 s on 8 vCPUs (AMD EPYC)."]}